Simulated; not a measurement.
{"material": "amorphous Ge₅₀Te₅₀", "family": "infrared chalcogenide glasses", "design": {"base": "Te", "second": "Ge", "second_percent": 50, "third": null, "third_percent": 0, "fourth": null, "fourth_percent": 0}, "nominal_atomic_percent": {"Ge": 50.0, "Te": 50.0}, "method": "One cell of this glass, which learned potentials quenched from the melt and DFT then relaxed. One cell's values scatter about the glass's. The melts were cooled under a load, which was chosen to bring six trial glasses near their measured densities. So fast a quench leaves more disorder than a real glass has, and the composition may really crystallise or unmix. VASP then calculated the cells in r²SCAN+rVV10 at one k-point, without spin. A cell counts as relaxed if no force is over 0.15 eV/Å. A learned potential proposes how the ions follow a strain or a field, and directions in which it slides are pinned. That can leave one cell's modulus a fifth too high. The moduli are Voigt's averages, an upper bound. Neighbours are counted within 0.4 Å of the sum of their covalent radii but not across four-membered rings, and their means are over the atoms. The mean bond length averages each kind of bond's median. The formation energy is from the elements' crystals and molecules, whose runs had their own cutoff and k-meshes, with no correction. The electrons' responses are plain r²SCAN's. The spectrum is of independent electrons on a finer mesh, with the empty bands raised by HSE06's shift. Tauc's line is fitted where α is 100,000 to 400,000 per cm. The index is at 1550 nm, from that spectrum alone. The index leaves out the defects' absorption, below the Tauc gap or under 0.25 eV in r²SCAN. A nearly gapless cell's index can be a fifth from the others'.", "check_against_measurements": {"summary": "Against measurements on chalcogenide films and glasses, this method's mean error, and its root-mean-square error in a change, were: density 3% low and 4% (32 cases, and 1 with no value); Young's modulus 14% low and 20% (32 cases); index 7% high and 11% (18 cases); dielectric constant κ 4% high and 24% (8 cases, and 2 with no value); Tauc gap 22% low and 29% (27 cases). Over amorphous materials of all sorts, they were 1% high and 2% for 50 bond lengths, and 1% high and 13% for 53 coordination numbers. Between like materials the Tauc gap did no better than predicting no change. There were too few cases to judge dielectric constant κ. No formation energy or thermal conductivity was compared.", "properties": {"density": {"bar": "met", "least_change_taken_as_resolved": "10%"}, "Young's modulus": {"bar": "missed, with an error in a change of 20%, against a bar of 13% and 44% for predicting no change", "least_change_taken_as_resolved": "22%"}, "refractive index": {"bar": "missed, with an error in a change of 11%, against a bar of 3.5% and 22% for predicting no change", "least_change_taken_as_resolved": "13%"}, "mean bond length": {"bar": "missed, with an error in a change of 2.7% among films, against a bar of 2% and 22% for predicting no change", "least_change_taken_as_resolved": "4%"}, "mean coordination number": {"bar": "missed, with an error in a change of 13% (15% among films), against a bar of 10% and 69% for predicting no change", "least_change_taken_as_resolved": "17%"}}, "failed": {"Tauc gap, between like materials": "an error in a change of 29%, against a bar of 9% and 24% for predicting no change"}}, "atoms_in_the_cell": {"Ge": 50, "Te": 50}, "density_g_per_cm3": 5.519, "youngs_modulus_gpa": 32.308, "mean_coordination": 3.08, "mean_bond_length_angstrom": 2.692, "formation_energy_ev_per_atom": 0.065, "bulk_modulus_gpa": 23.549, "shear_modulus_gpa": 12.706, "failures": [], "structure_from_the_learned_potential": {"cubic_cell_side_angstrom": 14.414, "positions_angstrom": {"Ge": [[3.592, 6.899, 13.382], [1.636, 4.534, 0.35], [5.715, 5.317, 8.63], [10.095, 13.683, 5.462], [12.014, 10.259, 1.945], [9.152, 1.341, 4.272], [5.809, 11.799, 1.394], [9.27, 9.701, 11.483], [6.237, 3.741, 14.187], [3.049, 8.328, 7.559], [1.338, 10.025, 11.897], [10.797, 6.558, 1.648], [13.862, 1.969, 0.921], [0.977, 4.974, 6.273], [2.772, 12.517, 6.948], [8.22, 0.723, 8.844], [6.12, 12.448, 4.329], [14.38, 1.163, 11.108], [3.305, 7.348, 1.452], [11.637, 9.599, 10.553], [3.553, 12.823, 9.351], [7.326, 8.452, 10.237], [9.44, 4.123, 6.805], [3.135, 10.316, 4.056], [4.015, 7.001, 9.418], [11.875, 12.942, 9.854], [1.814, 3.314, 8.075], [9.531, 9.331, 13.976], [7.078, 4.102, 10.432], [5.246, 0.246, 12.185], [7.695, 5.913, 7.231], [8.631, 3.178, 0.949], [8.605, 9.406, 3.161], [4.601, 6.149, 4.859], [7.071, 0.196, 3.45], [14.382, 7.214, 8.854], [0.779, 7.907, 1.422], [2.355, 6.972, 5.593], [6.587, 12.487, 11.769], [7.044, 13.131, 7.797], [9.917, 6.226, 10.632], [3.397, 12.521, 0.999], [14.125, 11.856, 2.313], [13.794, 11.407, 6.85], [11.243, 13.681, 13.728], [11.418, 4.799, 3.692], [5.193, 1.732, 0.903], [0.467, 3.317, 4.455], [13.598, 0.997, 7.158], [11.84, 3.159, 1.754]], "Te": [[14.226, 5.465, 2.285], [12.671, 7.184, 10.797], [8.725, 4.295, 3.434], [1.638, 2.013, 2.358], [4.917, 9.163, 2.508], [9.262, 7.68, 8.396], [1.564, 10.659, 0.387], [1.098, 9.595, 8.787], [1.833, 5.619, 9.888], [4.408, 10.291, 6.433], [10.655, 0.188, 7.877], [7.403, 6.269, 11.972], [2.55, 12.456, 11.697], [11.515, 10.496, 8.065], [9.633, 3.759, 9.52], [9.615, 11.378, 1.275], [4.403, 5.17, 2.44], [11.144, 8.723, 3.918], [13.064, 11.202, 12.018], [10.664, 4.455, 14.079], [7.632, 2.108, 6.555], [14.388, 13.323, 8.793], [8.249, 7.56, 1.076], [0.97, 8.899, 4.386], [4.992, 14.002, 6.334], [1.64, 1.32, 6.033], [2.971, 0.583, 14.365], [10.323, 1.003, 1.517], [0.997, 6.895, 13.228], [4.485, 0.838, 9.706], [5.884, 11.342, 9.426], [4.037, 4.449, 12.544], [9.202, 12.332, 11.356], [2.614, 12.865, 3.519], [13.226, 6.423, 6.667], [4.25, 8.637, 11.468], [6.206, 10.527, 13.485], [11.71, 0.879, 11.581], [13.814, 13.796, 0.299], [14.279, 3.251, 13.104], [8.29, 11.64, 5.932], [13.665, 2.958, 9.135], [12.421, 2.461, 4.868], [7.316, 2.09, 12.293], [5.071, 1.91, 3.487], [12.452, 12.764, 4.782], [7.026, 14.216, 0.772], [12.039, 8.37, 14.382], [6.82, 7.474, 5.31], [4.471, 4.163, 6.61]]}}, "structure_relaxed_by_dft": {"cubic_cell_side_angstrom": 14.442, "positions_angstrom": {"Ge": [[3.398, 6.793, 13.437], [1.466, 4.49, 0.427], [5.797, 5.341, 8.576], [10.238, 13.692, 5.254], [11.946, 10.245, 2.022], [9.225, 1.43, 4.15], [5.942, 11.832, 1.354], [9.298, 9.686, 11.462], [6.082, 3.856, 14.199], [3.145, 8.368, 7.539], [1.71, 9.944, 11.927], [10.672, 6.532, 1.548], [13.725, 1.939, 1.076], [0.99, 4.968, 6.243], [2.745, 12.958, 6.744], [8.462, 0.677, 8.89], [6.241, 12.338, 4.393], [0.065, 1.06, 11.081], [3.24, 7.328, 1.482], [11.7, 9.636, 10.634], [3.559, 13.027, 9.223], [7.289, 8.529, 10.217], [9.654, 4.126, 6.943], [3.191, 10.261, 4.086], [4.03, 6.977, 9.415], [11.946, 12.919, 9.709], [1.877, 3.294, 8.041], [9.274, 9.437, 14.002], [7.099, 4.219, 10.441], [5.09, 0.252, 12.191], [7.815, 5.899, 7.222], [8.54, 3.196, 0.881], [8.533, 9.4, 3.197], [4.67, 6.142, 4.908], [7.174, 0.104, 3.412], [0.021, 7.307, 8.956], [0.754, 8.111, 1.462], [2.421, 6.951, 5.661], [6.587, 12.523, 11.766], [7.241, 13.112, 7.796], [9.908, 6.343, 10.8], [3.508, 12.528, 0.978], [14.073, 11.862, 2.498], [14.028, 11.309, 6.961], [11.469, 13.213, 13.465], [11.0, 5.018, 3.838], [5.157, 1.724, 0.895], [0.148, 3.925, 4.136], [13.805, 0.867, 7.01], [11.735, 3.201, 1.966]], "Te": [[13.929, 5.666, 2.231], [12.663, 7.191, 10.835], [8.451, 4.256, 3.39], [1.437, 2.199, 2.574], [4.935, 9.114, 2.491], [9.253, 7.724, 8.482], [1.707, 10.686, 0.261], [1.26, 9.651, 8.892], [1.827, 5.59, 9.883], [4.512, 10.303, 6.362], [10.825, 0.136, 7.746], [7.291, 6.348, 12.019], [2.685, 12.486, 11.636], [11.676, 10.408, 8.079], [9.686, 3.828, 9.718], [9.555, 11.403, 1.336], [4.266, 5.119, 2.53], [11.063, 8.747, 4.031], [13.112, 11.253, 12.163], [10.585, 4.522, 14.107], [7.773, 2.173, 6.736], [0.057, 13.288, 8.845], [8.143, 7.542, 1.06], [1.003, 8.9, 4.471], [5.247, 14.069, 6.286], [1.933, 1.158, 6.163], [2.931, 0.565, 0.001], [10.242, 1.08, 1.455], [0.802, 6.948, 13.335], [4.417, 1.015, 9.736], [5.84, 11.43, 9.357], [3.777, 4.332, 12.637], [9.226, 12.32, 11.333], [2.645, 12.788, 3.528], [13.34, 6.503, 6.742], [4.232, 8.562, 11.562], [6.344, 10.499, 13.494], [11.841, 0.708, 11.557], [13.868, 13.794, 0.465], [14.234, 3.121, 13.214], [8.467, 11.6, 5.894], [13.739, 2.808, 9.073], [12.411, 2.594, 4.843], [7.108, 2.225, 12.224], [5.094, 1.74, 3.512], [12.768, 12.783, 4.839], [7.035, 14.256, 0.662], [11.887, 8.438, 14.438], [6.889, 7.498, 5.342], [4.599, 4.079, 6.588]]}}, "run_times": ["melt and quench on a learned NEP in LAMMPS, and an anneal on PET-MAD-S 1.6, 6 runs (100 atoms): 728 to 1,445 s each on 4 vCPUs (AMD EPYC, Intel Xeon).", "r²SCAN+rVV10 relaxation in VASP, 6 runs (100 atoms): 580 to 1,070 s each on 16 vCPUs (AMD EPYC, Intel Xeon).", "r²SCAN response to a field in VASP, 2 runs (100 atoms): 2,903 to 3,787 s each on 16 vCPUs (AMD EPYC).", "r²SCAN+rVV10 force constants in VASP, 2 runs (100 atoms): 477 to 485 s each on 16 vCPUs (AMD EPYC, Intel Xeon).", "r²SCAN+rVV10 elastic constants in VASP, 6 runs (100 atoms): 904 to 1,262 s each on 16 vCPUs (AMD EPYC).", "HSE06 levels in VASP, 4 runs (100 atoms): 164 to 262 s each on 16 vCPUs (AMD EPYC, Intel Xeon).", "r²SCAN optical spectrum in VASP, 4 runs (100 atoms): 359 to 683 s each on 16 vCPUs (AMD EPYC).", "r²SCAN response to a field in VASP, with no result, 2 runs: 55 to 147 s each on 16 vCPUs (AMD EPYC, Intel Xeon)."]}